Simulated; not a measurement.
{"formula": "RbAu(SO4)2", "space_group": "P-1", "property": "Bader charges", "method": {"name": "r²SCAN, with Bader's analysis of the density", "program": "our DFT code", "known_error": "In our tests on over 100 crystals, our DFT code's and VASP's mean charges of an element differed by 0.01 e in the median, and by about 0.3 e at most, in perchlorates, where our DFT code's match a calculation with all the electrons."}, "notes": ["Sites are numbered by element in the order of the structure's list, and are given only where an element's atoms differ by 0.05 e or more.", "A Bader charge is not an oxidation state: in a salt it's usually smaller, and in an alloy it also counts how the atoms share the space.", "Our own script averages the atoms' charges, and gives any maximum of the density on a bond between two like atoms of a non-metal or metalloid to those atoms.", "The values leave out spin–orbit coupling.", "The remaining notes are on the crystal's structure and ground state.", "In our tests on compounds of Rh, Ir, Pd, Pt or Au with oxygen or a halogen, the gap in r²SCAN was typically 30 to 50% narrower than HSE06's, which may itself be too wide."], "values": {"mean_charges_e": {"Rb": 0.92, "Au": 1.32, "S": 4.01, "O": -1.28}, "charges_of_unlike_sites_e": {"O1": -1.18, "O2": -1.19, "O3": -1.38, "O4": -1.37}, "mean_basin_volumes_Å3": {"Rb": 25.7, "Au": 19.7, "S": 3.7, "O": 15.7}}, "structure": {"cell": {"a": 4.221, "b": 5.041, "c": 8.89, "alpha": 78.09, "beta": 89.04, "gamma": 74.19}, "sites": [["Rb", "1a", 0, 0, 0], ["Au", "1g", 0, 0.5, 0.5], ["S", "2i", 0.456, 0.614, 0.7363], ["O", "2i", 0.2162, 0.7369, 0.5951], ["O", "2i", 0.2474, 0.6015, 0.313], ["O", "2i", 0.3226, 0.4498, 0.8604], ["O", "2i", 0.4558, 0.1469, 0.2309]], "relaxed_in": "r²SCAN", "starting_structure": "a measured one from the Crystallography Open Database"}, "ground_state": {"method": "r²SCAN", "program": "our DFT code", "energy_above_hull_meV_per_atom": 0, "magnetic_order": "none"}, "run_times": {"this_property": ["Our DFT code, r²SCAN single point with Bader charges (12 atoms, 240 k-points): 9 s on 16 vCPUs (AMD EPYC)."]}}